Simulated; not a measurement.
{"property": "formation energy and charge levels of a defect in a 2D semiconductor or insulator", "host": "monolayer MoTe₂ (2H)", "formula": "MoTe2", "defect": "Br on a site of Te", "symbol": "Br_Te", "series": ["Atoms on a site of Te, in monolayer MoTe₂, with what is put in changing", "Monolayers with Br on the site of an anion, with the host changing"], "method": "Plane-wave PAW DFT in our DFT code, on a free-standing monolayer that repeats only in its plane, with no symmetry and no vibrations. r²SCAN+rVV10 made 68 rough relaxations in a cell of 36 sites at one k-point, from different sites, remade bonds, random moves and net spins, and from the lowest neutral shapes among 120 relaxations in the learned potential PET-MAD and in another. r²SCAN+rVV10 relaxed the lowest few at each charge in the main cell of 108 sites at Γ, and HSE06, which has no dispersion here, relaxed the lowest few of those, and each charge's shape at the next. r²SCAN+rVV10 also tried HSE06's lowest. rev-vdW-DF2 relaxed only r²SCAN+rVV10's lowest, or failing that HSE06's. Each of these three functionals has its own lattice, which is held. Forces were brought under 0.025 eV/Å. The charges from −2 to +2 were tried. The screened hybrid is a single point on HSE06's structure. It is r²SCAN with a share of exact exchange that follows the sheet's calculated screening, from 5% at short range to 100% at long range. Spin–orbit coupling is only in the values that name it, which are single points with any moment along the normal. Each listed charge's lowest state in the main cell was tested by our DFT code's search for lower electronic states. A charged cell is corrected to a lone defect by our own form of the dielectric-slab correction (after Komsa and others, Phys. Rev. X 4, 031044), with r²SCAN+rVV10's static polarisabilities and the far atoms' potentials.", "lab_check_and_known_error": "This kind missed its lab check for levels, sites and ionisation energies, and passed it for the type of doping. The levels were measured by tunnelling in Mo and W dichalcogenides on substrates, while these sheets are free, and are themselves uncertain by 0.1 to 0.35 eV. With spin–orbit shifts added, HSE06's one-electron levels missed 21 measured depths by 0.30 eV on average (14% of the gap, against a mark of 10%), mostly by being shallower, and ordered 87% of clearly different pairs rightly. Its charge transition levels missed 12 by 0.29 eV (15%), the screened hybrid's by 0.27 (14%), and both ordered only 55% rightly. HSE06 had the measured type of doping in 24 of 26 cases, and the site, shape or spin in 10 of 14, some of them measured on thicker crystals, and two hosts' ionisation energies missed by 3% on average. Before doubtful measurements were set aside those were 25 of 29, 10 of 15 and, for three hosts, 6%. No formation energy was checked against a measurement. In r²SCAN+rVV10, and mostly in Mo and W dichalcogenides, a cell about twice as large moved formation energies and levels by 0.02 eV on average (under 1% of the mean energy or gap), though a shallow carrier's can move by 0.2. In that functional VASP repeated 49 formation energies to 0.02 eV on average (0.7% of their mean size), and 99 levels to under 0.01 eV (0.3% of the gap). In 59 cases from across this kind, a search with three times the starts found an HSE06 state that was over 0.1 eV lower (4% of a typical gap) at 10 of 195 charges, by up to 0.85 eV, though at none in a Mo or W dichalcogenide.", "definitions": "A defect counts as named while its guests stay near their sites and no other atom leaves its own by most of a bond. Other defects of the same atoms, such as swaps, weren't searched in full. Charge transition levels are thermodynamic, between the lowest shapes and spins found at each charge, and include the weakly screened energy of charging a sheet in vacuum. Of the band gaps, only the screened hybrid's and G₀W₀'s have that energy too, so a level just beyond another method's edge (a negative depth) can be inside a free sheet's gap. The screened hybrid's depths can be a few tenths of an eV too large, as its gap is mostly wider than G₀W₀'s and lacks spin–orbit coupling. A substrate or a dielectric would narrow the gap, and make donors and acceptors shallower. A carrier spreads over the cell if its mean weight on the outer half of the atoms is over 60% of that on all. A charge that is only such a carrier isn't counted, and a method that doesn't hold a charge has no value for its levels. A defect that is positive at mid-gap acts as a donor, and one that is negative as an acceptor, while a neutral one may still be a deep trap. There two charges are given where a level lies within 0.1 eV, and a neutral defect's spread carrier counts as given up. The screening length is 2π times the in-plane polarisability. One-electron levels are Kohn–Sham eigenvalues above that method's valence band, aligned by the far atoms with no charge correction. They're among the ten bands on either side of the last filled one, less those that spread over the cell. Without spin or spin–orbit coupling each holds two electrons. HSE06's solid reservoirs have r²SCAN+rVV10's cells, which are scaled to its own minimum unless they hold layers, chains or molecules. In a limit that is rich in one of the host's elements, the monolayer sets the other's, and no further compound is considered. A method in which the monolayer is unstable against its elements has no such limits. Heights count from the bent sheet, and nearest atoms are in Å from the defect's middle, with z along the normal. Moments are Hirshfeld's. A small v is a vacancy.", "notes": ["Br_Te(0) has opposed moments in HSE06, which favours them, so it may be a broken-symmetry stand-in for the true spin state. Its largest moment is 0.8 μB there, and 0.7 in r²SCAN+rVV10.", "Br_Te(-1) has another spin within 0.05 eV in HSE06, so its spin is undecided.", "Br_Te(-1) has opposed moments in HSE06, which favours them, so it may be a broken-symmetry stand-in for the true spin state. Its largest moment is 1.1 μB there, and 0.8 in r²SCAN+rVV10.", "At the charge +2, r²SCAN+rVV10 didn't hold a further hole at the defect.", "In HSE06 the level to the charge -2 lies well inside the conduction band, and isn't listed.", "In HSE06 the charge -1 is stable over less than 0.15 eV, which is within the method's error."], "host_values": {"lattice_constants_Å": {"HSE06": [3.512], "r²SCAN+rVV10": [3.54], "rev-vdW-DF2": [3.538]}, "bonds_in_HSE06_Å": {"Mo–Te": [2.7]}, "band_gap_eV": {"HSE06": 1.57, "screened hybrid": 1.9, "r²SCAN+rVV10": 1.17, "rev-vdW-DF2": 1.11, "r²SCAN+rVV10 with spin–orbit coupling": 1.04, "G₀W₀ from r²SCAN, on HSE06's structure": 1.67}, "valence_band_from_the_vacuum_eV": {"HSE06": -5.22, "screened hybrid": -5.4, "r²SCAN+rVV10": -5.08, "rev-vdW-DF2": -5.08, "r²SCAN+rVV10 with spin–orbit coupling": -4.95}, "static_screening_length_in_r²SCAN+rVV10_Å": 67.6, "carriers_trapped_by_the_perfect_sheet": {"about": "In the same cells and methods, the sheet with no defect was searched for a pair of holes or of electrons that traps itself, from joined atoms and broken bonds, and in HSE06 for a single carrier, from a few distortions. A positive depth means that they are lower trapped than in the band, and a negative one that the state is metastable. No barrier to trapping was calculated, and none of this was checked against a measurement.", "states": [{"carriers": "an electron", "structure_in_HSE06": "No bond is made or broken. The largest moment is 0.78 μB, on Mo.", "transition": "(0/-1)", "below_the_conduction_band_eV": {"HSE06": -0.06, "screened hybrid": 0.02}}, {"carriers": "two electrons", "structure_in_HSE06": "No bond is made or broken. The largest moment is 0.80 μB, on Mo.", "transition": "(0/-2)", "below_the_conduction_band_eV": {"HSE06": -0.33, "screened hybrid": -0.24}}]}, "formation_energy_eV_per_formula_unit": {"HSE06": -1.0, "r²SCAN+rVV10": -0.66, "rev-vdW-DF2": -0.53}}, "formation_energy_when_neutral_eV": {"caution": "Some of these results are doubtful; see the notes after them.", "from solid Br (Cmce) and solid Te (P3_121)": {"HSE06": 0.69, "r²SCAN+rVV10": 0.64, "rev-vdW-DF2": 0.73}, "on the two limits": "They are lower bounds, since a guest's own compounds with the host's elements may form first, which can raise them by several eV.", "Mo-rich, with Br from solid Br (Cmce)": {"HSE06": 0.19, "r²SCAN+rVV10": 0.31, "rev-vdW-DF2": 0.47}, "Te-rich, with Br from solid Br (Cmce)": {"HSE06": 0.69, "r²SCAN+rVV10": 0.64, "rev-vdW-DF2": 0.73}, "notes_on_the_results": {"caution": ["In rev-vdW-DF2 a carrier spreads over the cell, unlike in HSE06."]}}, "charge_with_the_Fermi_level_at_mid_gap": {"HSE06": "+1 or 0", "screened hybrid": "+1", "r²SCAN+rVV10": "+1", "rev-vdW-DF2": "+1"}, "charges_stable_within_the_gap": {"HSE06": [1, 0, -1], "screened hybrid": [1, 0, -1]}, "charge_transition_levels": [{"transition": "(+1/0)", "caution": "Some of these results are doubtful; see the notes after them.", "from_the_vacuum_eV": {"HSE06": -4.36, "screened hybrid": -4.29, "r²SCAN+rVV10": -4.33, "rev-vdW-DF2": -4.29, "r²SCAN+rVV10 with spin–orbit coupling": -4.31}, "above_the_valence_band_eV": {"HSE06": 0.85, "screened hybrid": 1.11, "r²SCAN+rVV10": 0.75, "rev-vdW-DF2": 0.79, "r²SCAN+rVV10 with spin–orbit coupling": 0.63}, "below_the_conduction_band_eV": {"HSE06": 0.72, "screened hybrid": 0.79, "r²SCAN+rVV10": 0.43, "rev-vdW-DF2": 0.32, "r²SCAN+rVV10 with spin–orbit coupling": 0.41}, "notes_on_the_results": {"caution": ["In rev-vdW-DF2 a carrier spreads over the cell, unlike in HSE06."]}}, {"transition": "(0/-1)", "from_the_vacuum_eV": {"HSE06": -3.79, "screened hybrid": -3.74, "r²SCAN+rVV10": -3.79, "r²SCAN+rVV10 with spin–orbit coupling": -3.77}, "above_the_valence_band_eV": {"HSE06": 1.42, "screened hybrid": 1.66, "r²SCAN+rVV10": 1.29, "r²SCAN+rVV10 with spin–orbit coupling": 1.17}, "below_the_conduction_band_eV": {"HSE06": 0.15, "screened hybrid": 0.24, "r²SCAN+rVV10": -0.12, "r²SCAN+rVV10 with spin–orbit coupling": -0.14}}], "agreement_of_the_methods": "HSE06, r²SCAN+rVV10 and rev-vdW-DF2 agree on the sign of the formation energy from the elements, and span 0.09 eV, or 12% of the largest. HSE06, screened hybrid, r²SCAN+rVV10 and rev-vdW-DF2 agree on its charge at mid-gap, though a level lies close to there. From the vacuum, the 4 functionals' (+1/0) levels span 0.07 eV, or 4% of HSE06's gap. From the vacuum, the 3 functionals' (0/-1) levels span 0.05 eV, or 3% of HSE06's gap.", "states": [{"charge": 1, "method": "HSE06", "net_spin_μB": 0, "structure": "One Br lies 0.18 Å inwards from a site of Te, with 3 Mo at 2.58 Å.", "Bader_charges_e": ["Br -0.49"], "one_electron_levels_in_the_gap_eV": {"HSE06": [], "r²SCAN+rVV10 with spin–orbit coupling": []}, "charge_correction_eV": 0.65, "nearest_atoms": ["Br 0.00 0.00 1.60", "Mo 0.00 -2.01 -0.01", "Mo -1.74 1.01 -0.01", "Mo 1.74 1.01 -0.01", "Te 0.00 0.00 -1.83", "Te 1.75 -3.03 1.78", "Te -1.76 3.03 1.78", "Te 1.76 3.03 1.78", "Te -1.75 -3.03 1.78", "Te 3.51 0.01 1.78", "Te -3.50 0.01 1.78"]}, {"charge": 0, "method": "HSE06", "net_spin_μB": 1, "structure": "One Br lies 0.21 Å inwards from a site of Te, with 3 Mo at 2.59 and 2.63 (×2) Å.", "largest_moments_μB": ["Mo 0.80", "Mo 0.78", "Mo -0.45", "Mo -0.13", "Mo -0.07", "Mo -0.07"], "Bader_charges_e": ["Br -0.51"], "one_electron_levels_in_the_gap_eV": {"HSE06": ["0.49: up, filled, 69% on Mo, 27% on Te", "0.09: down, filled, 73% on Mo, 26% on Te"], "r²SCAN+rVV10 with spin–orbit coupling": ["0.62: filled"]}, "nearest_atoms": ["Br 0.00 0.00 1.58", "Mo 0.00 -2.05 -0.01", "Mo 1.88 0.92 -0.02", "Mo -1.89 0.91 -0.02", "Te 0.00 0.01 -1.79", "Te -1.76 2.99 1.75", "Te 1.77 2.99 1.76", "Te 1.75 -3.06 1.78", "Te -1.75 -3.06 1.78", "Te 3.56 -0.07 1.83", "Te -3.56 -0.07 1.83"]}, {"charge": -1, "method": "HSE06", "net_spin_μB": 2, "structure": "One Br lies 0.22 Å inwards from a site of Te, with 3 Mo at 2.65 (×2) and 2.67 Å.", "largest_moments_μB": ["Mo 1.14", "Mo 0.82", "Mo 0.82", "Mo -0.38", "Mo -0.38", "Mo -0.11", "Mo -0.07"], "Bader_charges_e": ["Br -0.52"], "one_electron_levels_in_the_gap_eV": {"HSE06": ["0.52: up, filled, 70% on Mo, 26% on Te", "0.62: up, filled, 71% on Mo, 27% on Te", "0.27: down, filled, 69% on Mo, 30% on Te"], "r²SCAN+rVV10 with spin–orbit coupling": ["0.15: filled", "0.64: filled", "0.67: filled"]}, "charge_correction_eV": 0.64, "nearest_atoms": ["Br 0.00 0.00 1.56", "Mo 0.20 -2.11 -0.02", "Mo 1.93 0.88 -0.02", "Mo -1.87 1.08 -0.02", "Te 0.01 0.00 -1.77", "Te 1.76 2.98 1.73", "Te -1.70 -3.01 1.73", "Te -3.53 -0.02 1.81", "Te -1.75 3.07 1.81", "Te 1.86 -3.08 1.84", "Te 3.60 -0.07 1.84"], "next_states_found": [{"higher_by_eV": {"HSE06": 0.02}, "net_spin_μB": 0, "structure": "One Br lies 0.23 Å inwards from a site of Te, with 3 Mo at 2.63 (×2) and 2.66 Å. Its moments are opposed (a broken-symmetry state), so this isn't a true gap between multiplets."}, {"higher_by_eV": {"HSE06": 0.36}, "net_spin_μB": 0, "structure": "One Br lies 0.11 Å outwards and 0.08 Å sideways from a site of Te, with 3 Mo at 2.56 and 2.62 (×2) Å. Of the host's atoms, these have drawn together: Mo–Mo from 3.51 to 3.02 Å (×2)."}]}], "lowest_neutral_shapes_of_the_search": [{"method": "r²SCAN+rVV10, roughly, in the small cell", "above_the_lowest_eV": 0.0, "net_spin_μB": 1, "structure": "One Br lies 0.18 Å inwards from a site of Te, with 3 Mo at 2.62 and 2.66 (×2) Å."}, {"method": "r²SCAN+rVV10, roughly, in the small cell", "above_the_lowest_eV": 1.43, "net_spin_μB": 1, "structure": "One Mo lies 0.10 Å from the sheet's middle plane, in a hollow, with 2 Mo at 2.63 Å and 6 Te at 2.68 (×2), 2.70 (×2), 2.87 and 2.92 Å. One Br lies 0.20 Å sideways from a site of Te, with 2 Mo at 2.62 Å. A site of Mo is empty, and around it Te–Te is 3.57 (×2), 3.62 (×2), 3.71 and 3.94 Å, against 3.54 and 3.59 Å in the perfect sheet. Those two sites are 2.72 Å apart."}, {"method": "r²SCAN+rVV10, roughly, in the small cell", "above_the_lowest_eV": 1.97, "net_spin_μB": 1, "structure": "One Mo lies 0.21 Å from the sheet's middle plane, in a hollow, with 1 Br at 2.61 Å, 2 Mo at 2.63 and 2.67 Å and 6 Te at 2.68, 2.71 (×2), 2.89, 2.99 and 3.19 Å. One Br lies 0.26 Å sideways from a site of Te, with 3 Mo at 2.61, 2.64 and 2.66 Å. A site of Mo is empty, and around it Te–Te is 3.39, 3.44, 3.63 (×2), 3.67 and 3.74 Å, against 3.54 and 3.59 Å in the perfect sheet. Those two sites are 2.72 Å apart."}], "run_times": ["r²SCAN+rVV10 single point in our DFT code (36 atoms): 14 s on 4 vCPUs (AMD EPYC).", "r²SCAN+rVV10 rough relaxations of the search, up to eight in turn, in our DFT code, 16 runs (36 atoms): 25 to 1,958 s each on 4 vCPUs (AMD EPYC, Intel Xeon).", "relaxations with a learned potential, and not DFT (36 atoms): 7 s on one shared H100.", "relaxations with the learned potential PET-MAD, and not DFT (36 atoms): 60 s on 16 vCPUs (AMD EPYC).", "r²SCAN+rVV10 single point in our DFT code, 6 runs (108 atoms): 43 to 220 s each on 16 vCPUs (AMD EPYC).", "r²SCAN+rVV10 relaxation in our DFT code, 10 runs (108 atoms): 81 to 583 s each on 16 vCPUs (AMD EPYC, Intel Xeon).", "HSE06 single point in our DFT code (108 atoms): 14 s on one H100.", "HSE06 relaxation in our DFT code, 9 runs (108 atoms): 12 to 33 s each on one H200.", "HSE06 relaxation in our DFT code, 4 runs (108 atoms): 18 to 87 s each on one H100.", "HSE06 relaxation in our DFT code (108 atoms): 2,916 s on 16 vCPUs (Intel Xeon).", "HSE06 search for a lower electronic state in our DFT code, 3 runs (108 atoms): 48 to 62 s each on one H200.", "r²SCAN+rVV10 search for a lower electronic state in our DFT code, 5 runs (108 atoms): 359 to 1,608 s each on 16 vCPUs (AMD EPYC, Intel Xeon).", "screened hybrid single point in our DFT code (108 atoms): 31 s on one H200.", "screened hybrid single point with a search for a lower electronic state in our DFT code, 3 runs (108 atoms): 49 to 145 s each on one H200.", "rev-vdW-DF2 single point in our DFT code (108 atoms): 26 s on 16 vCPUs (AMD EPYC).", "rev-vdW-DF2 relaxation with a search for a lower electronic state in our DFT code, 4 runs (108 atoms): 72 to 559 s each on 16 vCPUs (AMD EPYC).", "r²SCAN+rVV10 spin–orbit single point in our DFT code (108 atoms): 15 s on one H200.", "r²SCAN+rVV10 spin–orbit single point with a search for a lower electronic state in our DFT code, 3 runs (108 atoms): 25 to 63 s each on one H200.", "HSE06 search for a lower electronic state in our DFT code, 2 runs (108 atoms): 59 to 67 s each on one H100.", "screened hybrid single point with a search for a lower electronic state in our DFT code (108 atoms): 4,961 s on 32 vCPUs (AMD EPYC).", "r²SCAN+rVV10 spin–orbit single point with a search for a lower electronic state in our DFT code (108 atoms): 107 s on one H100."]}